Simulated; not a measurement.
{"formula": "La4Sb3Te", "space_group": "I4/mmm", "property": "Bader charges", "method": {"name": "r²SCAN+rVV10, with Bader's analysis of the density", "program": "our DFT code", "known_error": "In our tests on over 100 crystals, our DFT code's and VASP's mean charges of an element differed by 0.01 e in the median, and by about 0.3 e at most, in perchlorates, where our DFT code's match a calculation with all the electrons."}, "notes": ["A Bader charge is not an oxidation state: in a salt it's usually smaller, and in an alloy it also counts how the atoms share the space.", "Our own script averages the atoms' charges, and gives any maximum of the density on a bond between two like atoms of a non-metal or metalloid to those atoms.", "Electrons between the atoms, as in an electride, count as an atom's unless the density has a maximum there.", "The values leave out spin–orbit coupling."], "structure": {"cell": {"a": 6.511, "c": 13.018}, "sites": [["La", "4c", 0, 0.5, 0], ["La", "4e", 0, 0, 0.2466], ["Sb", "2a", 0, 0, 0], ["Sb", "4d", 0, 0.5, 0.25], ["Te", "2b", 0, 0, 0.5]], "relaxed_in": "r²SCAN+rVV10", "starting_structure": "a calculated one from the Alexandria database"}, "values": {"mean_charges_e": {"La": 1.58, "Sb": -1.65, "Te": -1.36}, "mean_basin_volumes_Å3": {"La": 24.5, "Sb": 45.0, "Te": 43.1}}, "ground_state": {"method": "r²SCAN+rVV10", "program": "our DFT code", "energy_above_hull_meV_per_atom": 0, "magnetic_order": "none"}, "run_times": {"this_property": ["Our DFT code, r²SCAN+rVV10 single point with Bader charges (8 atoms, 392 k-points): 34 s on 4 vCPUs (AMD EPYC)."]}}